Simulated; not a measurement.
{"film": "amorphous WO₃", "gas": "NH₃", "bond": "W–O", "reaction": "W–O + NH₃ → W–NH₂ + H–O", "method": "Plane-wave PAW DFT in VASP 6.6.1, at Γ, in fixed periodic cells with one molecule and no spin. The learned potential PET-MAD, with D3(BJ), proposed paths from each bond's roomiest sides, chose the bonds that DFT repeats, and chose the optimiser's steps. r²SCAN+rVV10 converged every minimum and saddle on its own forces at 400 eV, and relaxed down both sides of each saddle. Vibrations, and the energies that an outcome or a doubt quotes, are also at those settings. The other energies are single points at those structures, at 600 eV and with harder PAW datasets for most non-metals, in r²SCAN+rVV10, r²SCAN, rev-vdW-DF2 and PBE0-D3(BJ), of which the last three may prefer other structures. The top and the products were also tried as a triplet and with opposed spins, in r²SCAN+rVV10.", "cells": "The film is modelled by 6 periodic cells, with no surface, which were chosen from 7 for a low energy and a wide gap. First the learned potential PET-MAD-S 1.6 quenched them from the melt at a median of about 70 K/ps, with springs to keep hot anions from pairing. r²SCAN, in an earlier build of our DFT code, then aged each by keeping whichever of over 100 local disturbances lowered it, and r²SCAN+rVV10 relaxed it to zero stress. The cells that are wide enough to use are open ones, with large voids and many terminal O. This record uses 3 of them, with their atoms relaxed again in VASP.", "atoms_in_a_cell": {"O": 81, "W": 27}, "check_against_measurements": "These reactions missed our check against the literature, which is thin, and covers only H₂O and H₂ at Si–O, Ge–O, Si–Si and Si–N. With zero-point energies, r²SCAN+rVV10's lowest energies of reaction were 0.5 to 1.6 eV under four measured enthalpies, in silica, a sodium silicate and amorphous silicon, with one sign right. That mean error of 1.1 eV, or 530% of their size, misses both our first mark of 35% and the looser 0.3 eV that replaced it. Looking afterwards, we found each measured value between our lowest and typical ones, so these quickly made cells' most strained bonds are probably weaker than those that such measurements see. Only two of three measured orders were right, as H₂ came out harder to free from silicon than from its nitride. Two barriers met their mark of 25% on average, which says little: H₂'s release from silicon was 36% too high, and SiO₂'s typical barrier for H₂O matched a value that a model only extrapolates from the growth of cracks.", "known_errors": "In 14 such reactions of small molecules, all four functionals put the top too low against CCSD(T), by 0.16 to 0.23 eV on average (12 to 18%). So their agreement doesn't bound the error, and a rate may be 10³ to 10⁴ times too high at 25 °C, though tunnelling would raise the true one. Their energies of reaction were 0.03 to 0.05 eV off (4 to 8%). At 26 bonds in films, none of them a sulphide or selenide, our second DFT code agreed in r²SCAN+rVV10 to about 0.01 eV (1 to 2%). So did a 2×2×2 mesh, but for In₂O₃ and silicon's Si–Si, where it was 0.05 to 0.08 eV higher (3 to 13%). The search can miss the molecule's lowest pose near a bond, which leaves a barrier too low. The rest is by the learned potential. In a cell twice as wide, tops moved by 0.05 eV on average (3%) and products by 0.08 eV (13%), mostly down. The choice of random bonds leaves a typical value unsure by about 0.2 eV (11% of a top, and 27% of an energy of reaction), and a lowest value depends on these cells' few most strained bonds. The search is less sure in a film with a metal. In three of six such cases, twice the effort found a top or products 0.3 to 0.4 eV lower (about half the lowest values' mean size). It moved medians by up to 0.4 eV (45% of their mean size) for H₂O, and by up to 1.9 eV (160%) for HBr in Al₂O₃, so a large molecule's typical values in a dense film mean little.", "definitions": "The molecule H–Y splits across one of the film's bonds M–X, to give M–Y and X–H. Here M is W, X is O, and Y is the molecule's N. At a metal, Y usually ends among several cations, of which M is only one and needn't be the nearest, so a film's different bonds can give much the same products. Energies over the free gas include the strain of making room in a cell of fixed volume, which a surface would spare, and which can outweigh the bonds' own energies in a dense film or for a large molecule. The molecule reacts alone, inside the film. A second molecule, a surface, a charge or a radical can lower the barrier greatly. Other reactions, as where H goes to an atom that isn't bonded to M, weren't searched, and may be easier or end lower. These products too may lie lower once they have moved further apart. The top is the path's highest saddle, and the barrier counts from the lowest minimum found before it, which is usually the intact molecule near the bond or bound to M. Its way through the film to that minimum isn't included, and may be the slower step. The potential also proposed other forms of the molecule and of the products near the path's two ends, and the ways between those and the path weren't followed. The energy of reaction is that of the products' lowest form found. Where the film relaxed lower once the gas was taken away, energies count from that. Rates are for one bond, by harmonic transition-state theory, with no tunnelling or back reaction. Only the molecule, M, X and X's own H vibrate, none more softly than 60 cm⁻¹. A prefactor goes with the barrier as given, and so holds the zero-point term. The rate at 1 bar is the rate once there times the chance that a molecule is there, in equilibrium with an ideal gas, and free energies have each gas at 1 bar. The film needn't last at these temperatures.", "search": "The cells have 427 such bonds. The potential searched 24 at random, and 24 more whose tops or products were their cell's lowest in a quicker look at the rest. At the random ones it found a saddle at 24. Those counts aren't DFT's.", "summary_eV": {"the lowest top over the free gas": {"r²SCAN+rVV10": -0.68, "r²SCAN": -0.48, "rev-vdW-DF2": -0.59, "PBE0-D3(BJ)": -0.88}, "the barrier at the bond with the lowest top": {"r²SCAN+rVV10": 1.15, "r²SCAN": 1.14, "rev-vdW-DF2": 1.08, "PBE0-D3(BJ)": 0.9}, "the lowest energy of reaction": {"r²SCAN+rVV10": -1.22, "r²SCAN": -0.97, "rev-vdW-DF2": -0.99, "PBE0-D3(BJ)": -1.08, "note": "M and X stay bonded."}, "a typical top over the free gas": {"r²SCAN+rVV10": 0.68, "r²SCAN": 0.89, "rev-vdW-DF2": 0.73, "PBE0-D3(BJ)": 0.83, "note": "It's over 3 bonds. M and X stay bonded at 3 of them."}, "a typical barrier": {"note": "None is given at a metal, where it would mostly measure dragging a bound molecule from another cation to a crowded bond."}, "a typical energy of reaction": {"r²SCAN+rVV10": -0.11, "r²SCAN": 0.1, "rev-vdW-DF2": -0.04, "PBE0-D3(BJ)": 0.01, "note": "It's over 3 bonds. M and X stay bonded at 3 of them."}}, "methods_agree_on": {"the sign of the lowest energy of reaction": true, "the sign of a typical energy of reaction": false, "the order of the bonds' tops": true, "the order of their energies of reaction": true}, "bonds": [{"cell": 1, "atoms_M_and_X": [91, 67], "chosen_for": "being typical", "outcome": "The path has one saddle. M and X stay bonded in the products.", "over_the_free_gas_and_the_bare_film_eV": {"before the top": {"r²SCAN+rVV10": -0.85, "r²SCAN": -0.59, "rev-vdW-DF2": -0.74, "PBE0-D3(BJ)": -0.76}, "top": {"r²SCAN+rVV10": 0.56, "r²SCAN": 0.82, "rev-vdW-DF2": 0.62, "PBE0-D3(BJ)": 0.66}, "products": {"r²SCAN+rVV10": 0.01, "r²SCAN": 0.28, "rev-vdW-DF2": 0.08, "PBE0-D3(BJ)": 0.11}}, "barrier_eV": {"r²SCAN+rVV10": 1.4, "r²SCAN": 1.41, "rev-vdW-DF2": 1.36, "PBE0-D3(BJ)": 1.42}, "r²SCAN+rVV10": {"zero-point_energies_to_add_eV": {"before the top": 0.16, "top": 0.0, "products": 0.1}, "top's_imaginary_wavenumber_with_the_rest_of_the_film_held_per_cm": 660, "bare_film": {"M's_neighbours_Å": "O 1.75, O 1.89, O 1.90, O 1.93, O 1.96, O 2.12", "X's_neighbours_Å": "W 1.92, W 1.93", "angles_at_X_from_M_degrees": [109], "distances_Å": {"M–X": 1.93}, "Bader_charges": {"M": 3.07, "X": -1.04}, "gap_at_Γ_eV": {"r²SCAN+rVV10": 2.77, "PBE0-D3(BJ)": 4.51}}, "before the top": {"distances_Å": {"M–X": 1.91, "M–Y": 2.27, "Y–H": 1.02, "X–H": 2.3}, "Bader_charges": {"M": 3.04, "X": -1.03, "Y": -1.2, "H": 0.5}, "Y's_neighbours_Å": "H 1.02, H 1.02, H 1.03, W 2.27", "gap_at_Γ_eV": {"r²SCAN+rVV10": 2.87, "PBE0-D3(BJ)": 4.62}}, "top": {"distances_Å": {"M–X": 2.16, "M–Y": 2.1, "Y–H": 1.49, "X–H": 1.07}, "Bader_charges": {"M": 3.02, "X": -1.17, "Y": -1.23, "H": 0.65}, "gap_at_Γ_eV": {"r²SCAN+rVV10": 2.31, "PBE0-D3(BJ)": 3.99}}, "products": {"distances_Å": {"M–X": 2.13, "M–Y": 1.95, "Y–H": 2.49, "X–H": 0.99}, "Bader_charges": {"M": 3.02, "X": -1.22, "Y": -1.2, "H": 0.7}, "Y's_neighbours_Å": "H 1.02, H 1.02, W 1.95", "gap_at_Γ_eV": {"r²SCAN+rVV10": 2.3, "PBE0-D3(BJ)": 3.94}}, "atoms_about_M_at_the_top_Å": "W(M) 0.00 0.00 0.00; O -1.48 -0.30 0.89; O -0.10 -1.65 -0.99; O -0.97 0.65 -1.60; O -0.24 1.99 0.37; N(Y) 1.65 0.51 1.19; O 1.59 0.39 -1.33; O(X) 0.65 -1.52 1.39; H(H) 1.50 -0.92 1.61; H 2.32 1.10 0.70; H 1.39 1.00 2.05; W -0.96 -2.11 2.34; O -1.33 -3.04 0.76; O -0.84 -0.43 3.42; O 0.36 2.14 3.29; O 3.42 -2.61 1.42; O -0.27 -3.21 3.41; O 2.76 -1.27 3.86", "rates": {"25 °C": {"log10_prefactor_per_s": 15.1, "log10_rate_once_there_per_s": -8.6, "log10_rate_at_1_bar_per_s": -8.6, "its_range_over_the_methods": [-9.1, -7.9], "free_energy_of_reaction_eV": 0.56}, "400 °C": {"log10_prefactor_per_s": 13.9, "log10_rate_once_there_per_s": 3.4, "log10_rate_at_1_bar_per_s": 0.6, "its_range_over_the_methods": [-1.4, 0.6], "free_energy_of_reaction_eV": 1.17}, "900 °C": {"log10_prefactor_per_s": 13.5, "log10_rate_once_there_per_s": 7.5, "log10_rate_at_1_bar_per_s": 2.6, "its_range_over_the_methods": [1.4, 2.6], "free_energy_of_reaction_eV": 1.94}}}}, {"cell": 1, "atoms_M_and_X": [104, 62], "chosen_for": "being typical", "no_result": "r²SCAN+rVV10 gave no result here. The search hadn't ended after 233 DFT calculations."}, {"cell": 2, "atoms_M_and_X": [83, 53], "chosen_for": "a low top", "outcome": "The path has one saddle.", "over_the_free_gas_and_the_bare_film_eV": {"before the top": {"r²SCAN+rVV10": -1.83, "r²SCAN": -1.62, "rev-vdW-DF2": -1.67, "PBE0-D3(BJ)": -1.78}, "top": {"r²SCAN+rVV10": -0.68, "r²SCAN": -0.48, "rev-vdW-DF2": -0.59, "PBE0-D3(BJ)": -0.88}, "products": {"r²SCAN+rVV10": -0.75, "r²SCAN": -0.54, "rev-vdW-DF2": -0.63, "PBE0-D3(BJ)": -0.96}}, "barrier_eV": {"r²SCAN+rVV10": 1.15, "r²SCAN": 1.14, "rev-vdW-DF2": 1.08, "PBE0-D3(BJ)": 0.9}, "r²SCAN+rVV10": {"zero-point_energies_to_add_eV": {"before the top": 0.14, "top": -0.01, "products": 0.06}, "top's_imaginary_wavenumber_with_the_rest_of_the_film_held_per_cm": 533, "film_relaxed_lower_by_eV": 0.08, "bare_film": {"M's_neighbours_Å": "O 1.74, O 1.82, O 1.88, O 1.89, O 1.94", "X's_neighbours_Å": "W 1.89, W 1.94", "angles_at_X_from_M_degrees": [105], "distances_Å": {"M–X": 1.94}, "Bader_charges": {"M": 3.01, "X": -1.04}, "gap_at_Γ_eV": {"r²SCAN+rVV10": 2.65, "PBE0-D3(BJ)": 4.4}}, "before the top": {"distances_Å": {"M–X": 1.99, "M–Y": 2.24, "Y–H": 1.03, "X–H": 2.66}, "Bader_charges": {"M": 3.05, "X": -1.05, "Y": -1.27, "H": 0.52}, "Y's_neighbours_Å": "H 1.02, H 1.02, H 1.03, W 2.24", "other_bonds_changed": {"made": {"O–W": 2}}, "gap_at_Γ_eV": {"r²SCAN+rVV10": 2.67, "PBE0-D3(BJ)": 4.42}}, "top": {"distances_Å": {"M–X": 3.04, "M–Y": 2.03, "Y–H": 1.37, "X–H": 1.14}, "Bader_charges": {"M": 2.97, "X": -1.06, "Y": -1.34, "H": 0.6}, "other_bonds_changed": {"made": {"O–W": 2}}, "gap_at_Γ_eV": {"r²SCAN+rVV10": 2.66, "PBE0-D3(BJ)": 4.41}}, "products": {"distances_Å": {"M–X": 3.16, "M–Y": 1.96, "Y–H": 1.78, "X–H": 1.0}, "Bader_charges": {"M": 2.98, "X": -1.13, "Y": -1.34, "H": 0.66}, "Y's_neighbours_Å": "H 1.02, H 1.02, W 1.96", "other_bonds_changed": {"made": {"O–W": 2}}, "gap_at_Γ_eV": {"r²SCAN+rVV10": 2.61, "PBE0-D3(BJ)": 4.29}}, "atoms_about_M_at_the_top_Å": "W(M) 0.00 0.00 0.00; O -0.18 -1.22 1.28; O -0.98 1.48 0.30; O -1.30 -0.71 -1.07; O 1.57 0.79 0.75; N(Y) 1.24 -0.52 -1.52; H(H) 1.60 -1.69 -0.91; H 0.78 -0.77 -2.41; H 2.07 0.04 -1.72; O(X) 1.68 -2.53 -0.14; O -1.00 -3.24 -0.42; W 0.77 -3.08 1.31; O 1.76 -2.59 2.59; O 2.94 1.70 -2.40; O 1.30 -4.87 1.19", "rates": {"25 °C": {"log10_prefactor_per_s": 15.0, "log10_rate_once_there_per_s": -4.4, "log10_rate_at_1_bar_per_s": -4.4, "its_range_over_the_methods": [-4.4, -0.2], "free_energy_of_reaction_eV": -0.23}, "400 °C": {"log10_prefactor_per_s": 13.6, "log10_rate_once_there_per_s": 5.0, "log10_rate_at_1_bar_per_s": 5.0, "its_range_over_the_methods": [5.0, 6.9], "free_energy_of_reaction_eV": 0.38}, "900 °C": {"log10_prefactor_per_s": 13.2, "log10_rate_once_there_per_s": 8.3, "log10_rate_at_1_bar_per_s": 7.6, "its_range_over_the_methods": [6.9, 8.5], "free_energy_of_reaction_eV": 1.14}}}}, {"cell": 2, "atoms_M_and_X": [85, 41], "chosen_for": "low products", "outcome": "The path has one saddle. The barrier counts from another minimum of the molecule's, which lies 0.17 eV under the path's start. M and X stay bonded in the products.", "over_the_free_gas_and_the_bare_film_eV": {"before the top": {"r²SCAN+rVV10": -1.57, "r²SCAN": -1.21, "rev-vdW-DF2": -1.41, "PBE0-D3(BJ)": -1.02}, "top": {"r²SCAN+rVV10": -0.14, "r²SCAN": 0.19, "rev-vdW-DF2": 0.0, "PBE0-D3(BJ)": 0.26}, "products": {"r²SCAN+rVV10": -0.7, "r²SCAN": -0.38, "rev-vdW-DF2": -0.53, "PBE0-D3(BJ)": -0.35}}, "barrier_eV": {"r²SCAN+rVV10": 1.43, "r²SCAN": 1.4, "rev-vdW-DF2": 1.41, "PBE0-D3(BJ)": 1.28}, "r²SCAN+rVV10": {"zero-point_energies_to_add_eV": {"before the top": 0.14, "top": -0.02, "products": 0.09}, "top's_imaginary_wavenumber_with_the_rest_of_the_film_held_per_cm": 1037, "bare_film": {"M's_neighbours_Å": "O 1.70, O 1.83, O 1.95, O 1.96, O 1.96, O 2.42", "X's_neighbours_Å": "W 1.83, W 2.07", "angles_at_X_from_M_degrees": [112], "distances_Å": {"M–X": 1.83}, "Bader_charges": {"M": 2.98, "X": -1.06}, "gap_at_Γ_eV": {"r²SCAN+rVV10": 2.59, "PBE0-D3(BJ)": 4.34}}, "before the top": {"distances_Å": {"M–X": 1.85, "M–Y": 2.24, "Y–H": 1.03, "X–H": 3.48}, "Bader_charges": {"M": 3.03, "X": -1.04, "Y": -1.23, "H": 0.51}, "Y's_neighbours_Å": "H 1.02, H 1.02, H 1.03, W 2.24", "other_bonds_changed": {"made": {"O–W": 2}}, "gap_at_Γ_eV": {"r²SCAN+rVV10": 2.7, "PBE0-D3(BJ)": 4.43}}, "top": {"distances_Å": {"M–X": 2.02, "M–Y": 2.08, "Y–H": 1.45, "X–H": 1.11}, "Bader_charges": {"M": 3.02, "X": -1.19, "Y": -1.29, "H": 0.62}, "other_bonds_changed": {"made": {"O–W": 1}}, "gap_at_Γ_eV": {"r²SCAN+rVV10": 2.08, "PBE0-D3(BJ)": 3.76}}, "products": {"distances_Å": {"M–X": 2.02, "M–Y": 1.92, "Y–H": 2.5, "X–H": 0.98}, "Bader_charges": {"M": 3.02, "X": -1.25, "Y": -1.23, "H": 0.69}, "Y's_neighbours_Å": "H 1.02, H 1.02, W 1.92", "other_bonds_changed": {"made": {"O–W": 1}}, "gap_at_Γ_eV": {"r²SCAN+rVV10": 2.1, "PBE0-D3(BJ)": 3.74}}, "atoms_about_M_at_the_top_Å": "W(M) 0.00 0.00 0.00; O -0.65 -0.41 1.72; O 1.70 -0.27 0.80; O 0.21 -1.84 -0.44; O -0.33 0.16 -1.95; O(X) -1.31 1.53 0.17; N(Y) 0.90 1.84 -0.39; H(H) -0.45 2.19 -0.02; O -2.11 -0.69 -0.34; H 0.98 2.06 -1.38; H 1.80 2.02 0.06; W -3.26 0.89 -0.20; O -3.19 0.45 1.78; O -2.95 1.03 -2.03; O 3.77 1.86 0.22; O -2.08 2.91 2.61; O -3.70 2.61 0.35; O -1.59 4.47 0.39", "rates": {"25 °C": {"log10_prefactor_per_s": 14.8, "log10_rate_once_there_per_s": -9.4, "log10_rate_at_1_bar_per_s": -9.4, "its_range_over_the_methods": [-9.4, -6.8], "free_energy_of_reaction_eV": -0.16}, "400 °C": {"log10_prefactor_per_s": 13.4, "log10_rate_once_there_per_s": 2.7, "log10_rate_at_1_bar_per_s": 2.7, "its_range_over_the_methods": [2.7, 3.1], "free_energy_of_reaction_eV": 0.45}, "900 °C": {"log10_prefactor_per_s": 13.1, "log10_rate_once_there_per_s": 6.9, "log10_rate_at_1_bar_per_s": 5.8, "its_range_over_the_methods": [4.1, 5.8], "free_energy_of_reaction_eV": 1.2}}}}, {"cell": 2, "atoms_M_and_X": [89, 29], "chosen_for": "being typical", "no_result": "r²SCAN+rVV10 gave no result here. The search hadn't ended after 52 DFT calculations."}, {"cell": 2, "atoms_M_and_X": [95, 1], "chosen_for": "a low top", "no_result": "r²SCAN+rVV10 gave no result here. The search hadn't ended after 86 DFT calculations."}, {"cell": 2, "atoms_M_and_X": [99, 26], "chosen_for": "being typical", "outcome": "The path has one saddle. The barrier counts from another minimum of the molecule's, which lies 0.67 eV under the path's start. The molecule rests on another atom than M, and the barrier includes its move from there, where it may split more easily. M and X stay bonded in the products.", "over_the_free_gas_and_the_bare_film_eV": {"before the top": {"r²SCAN+rVV10": -1.35, "r²SCAN": -1.14, "rev-vdW-DF2": -1.21, "PBE0-D3(BJ)": -1.27}, "top": {"r²SCAN+rVV10": 0.87, "r²SCAN": 1.05, "rev-vdW-DF2": 0.9, "PBE0-D3(BJ)": 0.99}, "products": {"r²SCAN+rVV10": 0.08, "r²SCAN": 0.27, "rev-vdW-DF2": 0.16, "PBE0-D3(BJ)": 0.16}}, "barrier_eV": {"r²SCAN+rVV10": 2.22, "r²SCAN": 2.19, "rev-vdW-DF2": 2.11, "PBE0-D3(BJ)": 2.27}, "r²SCAN+rVV10": {"zero-point_energies_to_add_eV": {"before the top": 0.13, "top": -0.02, "products": 0.11}, "top's_imaginary_wavenumber_with_the_rest_of_the_film_held_per_cm": 1039, "bare_film": {"M's_neighbours_Å": "O 1.69, O 1.86, O 1.88, O 1.97, O 2.05, O 2.37", "X's_neighbours_Å": "W 1.69", "distances_Å": {"M–X": 1.69}, "Bader_charges": {"M": 2.97, "X": -0.8}, "gap_at_Γ_eV": {"r²SCAN+rVV10": 2.59, "PBE0-D3(BJ)": 4.34}}, "before the top": {"distances_Å": {"M–X": 1.7, "M–Y": 4.19, "Y–H": 1.03, "X–H": 2.49}, "Bader_charges": {"M": 2.98, "X": -0.85, "Y": -1.25, "H": 0.52}, "Y's_neighbours_Å": "H 1.02, H 1.02, H 1.03, W 2.25", "other_bonds_changed": {"made": {"W–N(Y)": 1}}, "gap_at_Γ_eV": {"r²SCAN+rVV10": 2.66, "PBE0-D3(BJ)": 4.43}}, "top": {"distances_Å": {"M–X": 1.84, "M–Y": 2.15, "Y–H": 1.43, "X–H": 1.11}, "Bader_charges": {"M": 2.97, "X": -1.02, "Y": -1.25, "H": 0.62}, "gap_at_Γ_eV": {"r²SCAN+rVV10": 1.44, "PBE0-D3(BJ)": 3.12}}, "products": {"distances_Å": {"M–X": 1.87, "M–Y": 1.94, "Y–H": 2.36, "X–H": 0.98}, "Bader_charges": {"M": 2.99, "X": -1.1, "Y": -1.21, "H": 0.67}, "Y's_neighbours_Å": "H 1.01, H 1.01, W 1.94", "gap_at_Γ_eV": {"r²SCAN+rVV10": 1.97, "PBE0-D3(BJ)": 3.58}}, "atoms_about_M_at_the_top_Å": "W(M) 0.00 0.00 0.00; O(X) -0.86 0.48 -1.55; O 1.50 0.87 0.69; O 0.66 -1.74 0.25; O -1.07 1.55 0.80; O -1.74 -1.13 0.24; N(Y) 1.36 -0.04 -1.67; H(H) 0.09 0.46 -2.11; O -0.21 -0.30 2.23; H 1.51 -1.00 -2.00; H 2.27 0.36 -1.44; O -0.37 -0.04 -4.26", "rates": {"25 °C": {"log10_prefactor_per_s": 15.1, "log10_rate_once_there_per_s": -22.3, "log10_rate_at_1_bar_per_s": -22.3, "its_range_over_the_methods": [-23.2, -20.5], "free_energy_of_reaction_eV": 0.64}, "400 °C": {"log10_prefactor_per_s": 13.8, "log10_rate_once_there_per_s": -2.8, "log10_rate_at_1_bar_per_s": -2.8, "its_range_over_the_methods": [-3.2, -2.1], "free_energy_of_reaction_eV": 1.25}, "900 °C": {"log10_prefactor_per_s": 13.5, "log10_rate_once_there_per_s": 3.9, "log10_rate_at_1_bar_per_s": 1.6, "its_range_over_the_methods": [0.8, 1.6], "free_energy_of_reaction_eV": 2.02}}}}, {"cell": 2, "atoms_M_and_X": [106, 50], "chosen_for": "a low top", "no_result": "r²SCAN+rVV10 gave no result here. The search hadn't ended after 95 DFT calculations."}, {"cell": 3, "atoms_M_and_X": [91, 55], "chosen_for": "being typical", "outcome": "The path has one saddle. The products' lowest form is 0.39 eV under the path's own end. M and X stay bonded in the products.", "over_the_free_gas_and_the_bare_film_eV": {"before the top": {"r²SCAN+rVV10": -1.29, "r²SCAN": -1.1, "rev-vdW-DF2": -1.17, "PBE0-D3(BJ)": -1.25}, "top": {"r²SCAN+rVV10": 0.62, "r²SCAN": 0.82, "rev-vdW-DF2": 0.66, "PBE0-D3(BJ)": 0.83}, "products": {"r²SCAN+rVV10": -0.43, "r²SCAN": -0.24, "rev-vdW-DF2": -0.35, "PBE0-D3(BJ)": -0.23}}, "barrier_eV": {"r²SCAN+rVV10": 1.91, "r²SCAN": 1.92, "rev-vdW-DF2": 1.82, "PBE0-D3(BJ)": 2.08}, "r²SCAN+rVV10": {"zero-point_energies_to_add_eV": {"before the top": 0.14, "top": -0.05, "products": 0.05}, "top's_imaginary_wavenumber_with_the_rest_of_the_film_held_per_cm": 927, "bare_film": {"M's_neighbours_Å": "O 1.70, O 1.83, O 1.89, O 1.89, O 1.95", "X's_neighbours_Å": "W 1.70", "distances_Å": {"M–X": 1.7}, "Bader_charges": {"M": 3.02, "X": -0.82}, "gap_at_Γ_eV": {"r²SCAN+rVV10": 2.69, "PBE0-D3(BJ)": 4.42}}, "before the top": {"distances_Å": {"M–X": 1.7, "M–Y": 2.27, "Y–H": 1.02, "X–H": 2.62}, "Bader_charges": {"M": 3.03, "X": -0.81, "Y": -1.24, "H": 0.46}, "Y's_neighbours_Å": "H 1.02, H 1.02, H 1.03, W 2.27", "gap_at_Γ_eV": {"r²SCAN+rVV10": 2.81, "PBE0-D3(BJ)": 4.55}}, "top": {"distances_Å": {"M–X": 1.83, "M–Y": 2.17, "Y–H": 1.51, "X–H": 1.09}, "Bader_charges": {"M": 3.08, "X": -1.04, "Y": -1.32, "H": 0.64}, "gap_at_Γ_eV": {"r²SCAN+rVV10": 1.75, "PBE0-D3(BJ)": 3.45}}, "products": {"distances_Å": {"M–X": 1.84, "M–Y": 1.95, "Y–H": 3.41, "X–H": 1.0}, "Bader_charges": {"M": 3.1, "X": -1.12, "Y": -1.24, "H": 0.69}, "Y's_neighbours_Å": "H 1.02, H 1.02, W 1.95", "gap_at_Γ_eV": {"r²SCAN+rVV10": 2.5, "PBE0-D3(BJ)": 4.13}}, "atoms_about_M_at_the_top_Å": "W(M) 0.00 0.00 0.00; O(X) 0.71 -1.28 -1.10; O 1.49 1.09 0.03; O -0.93 1.04 -1.26; O 0.59 -0.75 1.63; O -1.36 0.78 1.21; H(H) -0.18 -1.90 -1.00; N(Y) -1.42 -1.63 -0.18; H -2.31 -1.35 -0.59; H -1.65 -2.10 0.69", "rates": {"25 °C": {"log10_prefactor_per_s": 16.2, "log10_rate_once_there_per_s": -16.1, "log10_rate_at_1_bar_per_s": -16.1, "its_range_over_the_methods": [-19.0, -14.7], "free_energy_of_reaction_eV": 0.07}, "400 °C": {"log10_prefactor_per_s": 14.7, "log10_rate_once_there_per_s": 0.4, "log10_rate_at_1_bar_per_s": 0.4, "its_range_over_the_methods": [-0.9, 0.8], "free_energy_of_reaction_eV": 0.67}, "900 °C": {"log10_prefactor_per_s": 14.3, "log10_rate_once_there_per_s": 6.1, "log10_rate_at_1_bar_per_s": 3.5, "its_range_over_the_methods": [2.6, 3.5], "free_energy_of_reaction_eV": 1.41}}}}, {"cell": 3, "atoms_M_and_X": [108, 12], "chosen_for": "low products", "outcome": "r²SCAN+rVV10's search for the path failed here. The path has a hump, at which no saddle was found. A separate relaxation, from the potential's products, did converge, and only those products are given. M and X stay bonded in the products.", "over_the_free_gas_and_the_bare_film_eV": {"products": {"r²SCAN+rVV10": -1.22, "r²SCAN": -0.97, "rev-vdW-DF2": -0.99, "PBE0-D3(BJ)": -1.08}}, "r²SCAN+rVV10": {"zero-point_energies_to_add_eV": {"products": 0.11}, "bare_film": {"M's_neighbours_Å": "O 1.70, O 1.79, O 1.85, O 1.85, O 2.26", "X's_neighbours_Å": "W 1.76, W 2.26", "angles_at_X_from_M_degrees": [145], "distances_Å": {"M–X": 2.26}, "Bader_charges": {"M": 2.98, "X": -0.98}, "gap_at_Γ_eV": {"r²SCAN+rVV10": 2.69, "PBE0-D3(BJ)": 4.42}}, "products": {"distances_Å": {"M–X": 2.29, "M–Y": 2.18, "Y–H": 3.68, "X–H": 0.98}, "Bader_charges": {"M": 3.0, "X": -1.26, "Y": -1.34, "H": 0.66}, "Y's_neighbours_Å": "H 1.03, H 1.03, W 2.18, W 2.27", "other_bonds_changed": {"made": {"W–N(Y)": 1}}, "gap_at_Γ_eV": {"r²SCAN+rVV10": 2.72, "PBE0-D3(BJ)": 4.44}}, "atoms_about_M_in_the_products_Å": "W(M) 0.00 0.00 0.00; O -0.15 -0.72 1.53; O 1.71 0.76 0.05; O 0.32 -1.56 -1.01; O -0.68 1.74 0.40; N(Y) -2.12 -0.17 -0.50; O(X) 0.07 0.79 -2.15; H -2.58 -0.11 0.41; H -2.29 -1.14 -0.83; H(H) 0.59 1.61 -2.23; O -1.89 -2.81 -1.66; O -2.38 0.12 -3.07; O -0.41 -1.52 -3.58; O -3.09 2.36 -0.53; W -0.73 0.29 -3.95; O -0.92 3.59 -1.63; W -3.45 1.09 -1.84; O 2.21 3.43 -0.70; O -0.83 2.17 -4.09; O 1.03 0.36 -4.66; O 2.10 2.81 -3.50; O -4.84 0.23 -1.39", "rates": {"25 °C": {"free_energy_of_reaction_eV": -0.65}, "400 °C": {"free_energy_of_reaction_eV": -0.01}, "900 °C": {"free_energy_of_reaction_eV": 0.79}}}}], "run_times": ["r²SCAN+rVV10 relaxation of the film alone, in VASP, 3 runs (108 atoms): 935 to 4,191 s each on 16 vCPUs (AMD EPYC, Intel Xeon).", "a search for the reaction's paths with the learned potential PET-MAD and D3(BJ), 3 runs (112 atoms): 6,145 to 6,325 s each on 8 vCPUs (AMD EPYC).", "r²SCAN+rVV10 search for the saddle and its two sides, in VASP, with the learned potential PET-MAD choosing the steps, 10 runs (112 atoms): 5,404 to 29,135 s each on 16 vCPUs (AMD EPYC, Intel Xeon).", "r²SCAN+rVV10 relaxation of the products, in VASP, with the learned potential PET-MAD choosing the steps, 10 runs (112 atoms): 730 to 6,022 s each on 16 vCPUs (AMD EPYC, Intel Xeon).", "single points in r²SCAN+rVV10, then rev-vdW-DF2, then r²SCAN, then PBE0-D3(BJ), in VASP, 21 runs (4 to 112 atoms): 165 to 10,382 s each on 16 vCPUs (AMD EPYC, Intel Xeon).", "r²SCAN+rVV10 vibrations of the reacting atoms, by finite differences, in VASP, 22 runs (108 to 112 atoms): 1,522 to 9,175 s each on 16 vCPUs (AMD EPYC, Intel Xeon).", "r²SCAN+rVV10 single points with no spin, opposed spins and as a triplet, in VASP, 11 runs (112 atoms): 2,218 to 6,610 s each on 16 vCPUs (AMD EPYC, Intel Xeon).", "r²SCAN+rVV10 relaxation of the film once the gas is taken out, in VASP, with the learned potential PET-MAD choosing the steps, 6 runs (108 atoms): 1,017 to 6,370 s each on 16 vCPUs (AMD EPYC, Intel Xeon).", "r²SCAN+rVV10 relaxation and vibrations of the free gas, in VASP (4 atoms): 650 s on 16 vCPUs (Intel Xeon)."]}